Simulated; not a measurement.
{"formula": "Ca3In2As4", "space_group": "Pnnm", "property": "quasiparticle band gap", "method": {"name": "G₀W₀ from r²SCAN, without phonons or spin–orbit coupling, but for the values that name the coupling", "program": "dft", "known_error": "In our tests on 16 semiconductors with heavy atoms, none an oxide, G₀W₀ from r²SCAN missed the measured band gap by 0.2 eV on average without spin–orbit coupling, and by 0.13 with it."}, "notes": ["For the gap with spin–orbit coupling, each band edge is moved as the coupling moves it in r²SCAN.", "The DFT code gives the quasiparticle levels, and our own scripts extrapolate them in plane waves and k-points and interpolate them onto a denser mesh of k-points."], "caution": "The crystal's structure or ground state is in some doubt; see the notes after the results.", "values": {"band_gap_eV": 1.08, "gap_type": "direct", "valence_top_at": "Γ", "conduction_bottom_at": "Γ", "least_direct_gap_eV": 1.08, "numerical_error_eV": 0.06, "quasiparticle_weight_at_valence_top": 0.76, "quasiparticle_weight_at_conduction_bottom": 0.78, "gap_between_the_same_states_in_r²SCAN_eV": 0.68, "gap_between_the_same_states_with_bare_exchange_eV": 5.2, "band_gap_with_spin_orbit_eV": 1.03, "least_direct_gap_with_spin_orbit_eV": 1.03}, "structure": {"cell": {"a": 6.606, "b": 16.095, "c": 4.314}, "sites": [["Ca", "2a", 0, 0, 0], ["Ca", "4g", 0.2779, 0.1954, 0], ["In", "4g", 0.14, 0.4117, 0], ["As", "4g", 0.2289, 0.827, 0], ["As", "4g", 0.2576, 0.5708, 0]], "relaxed_in": "r²SCAN+rVV10", "starting_structure": "a calculated one from the Materials Project"}, "ground_state": {"method": "r²SCAN+rVV10", "program": "dft", "energy_above_hull_meV_per_atom": 0, "band_gap_eV": 0.66, "magnetic_order": "none"}, "notes_on_the_results": {"notes": ["G₀W₀ starts from r²SCAN without rVV10, whose gap on this structure is 0.68 eV.", "On 48 k-points, with the screening and the empty bands cut off at 100 eV, G₀W₀'s gap is an unconverged 1.03 eV. Extrapolating the mesh, from 18 and 48 points, changes that by +0.03 eV. Extrapolating the basis, by runs with harder PAW files and cutoffs of up to 260 eV on a coarser mesh, and by a remainder that is fitted to higher cutoffs in small cells, changes it by +0.02 eV. The numerical error is about ±0.06 eV, mostly from the basis.", "The remaining notes are on the crystal's structure and ground state.", "Learned potentials relaxed some other structures of this formula and put them higher, and DFT didn't calculate them, so one may still be lower."]}, "run_times": {"this_property": ["G₀W₀@r²SCAN quasiparticle energies with their ground state, 3 runs (18 atoms): from 27 s (8 k-points, 1,158 bands, 100 eV screening cutoff) to 52 s (18 k-points, 1,158 bands, 100 eV screening cutoff) on 16 vCPUs (AMD EPYC), summing to 2.2 min.", "G₀W₀@r²SCAN quasiparticle energies with their ground state, 2 runs (18 atoms, 2 k-points): 57 s (1,158 bands, 100 eV screening cutoff) and 63 s (1,253 bands, 105 eV screening cutoff) on 4 vCPUs.", "G₀W₀@r²SCAN quasiparticle energies with their ground state, 2 runs (18 atoms): 66 s (2 k-points, 4,498 bands, 260 eV screening cutoff) and 2.2 min (48 k-points, 1,158 bands, 100 eV screening cutoff) on 60 vCPUs (Intel Xeon).", "r²SCAN+rVV10 single point with band energies (18 atoms, 48 k-points, bands at 7 k-points): 18 s on 4 vCPUs (AMD EPYC 9R45).", "r²SCAN+rVV10 single point with band energies (18 atoms, 48 k-points, bands at 10 k-points): 12 s on 16 vCPUs (AMD EPYC).", "r²SCAN single point, 2 runs (18 atoms): 15 s (24 k-points) and 22 s (84 k-points) on 4 vCPUs (AMD EPYC).", "r²SCAN single point with band energies (18 atoms, 48 k-points, bands at 90 k-points): 24 s on 16 vCPUs (AMD EPYC).", "r²SCAN single point with band energies (18 atoms, 48 k-points, bands at 4 k-points): 20 s on 4 vCPUs (AMD EPYC).", "r²SCAN+SOC single point with band energies (18 atoms, 32 k-points, with a search for the band edges over many further k-points): 32 s on 16 vCPUs (AMD EPYC).", "Together these used 4.4 vCPU-hours."]}}